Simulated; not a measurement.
{"formula": "Ti6Pd5Sb", "space_group": "Cmmm", "property": "Mössbauer parameters", "of": {"nucleus": "121Sb"}, "method": {"name": "r²SCAN", "program": "dft", "known_error": "In our tests its isomer shifts missed 16 measured ones by 0.5 mm/s on average, and its quadrupole couplings missed 83 measured ones of various elements, three of them Sb's, by 10% in the median."}, "notes": ["The parameters are for atoms at rest. Velocities are for the γ ray of 37.13 keV. The coupling is eQVzz, for the ground level's tabulated quadrupole moment Q of −543 mb (Stone, IAEA, INDC(NDS)-0833, 2021).", "The hyperfine field rests on the calculated magnetic order, leaves out its orbital and dipolar parts, and isn't given as a value. At Sb in Pd₂MnSb it was 15% too large (Phys. Rev. C 13, OSTI 7362589).", "The isomer shift is against InSb, from the density at the nucleus by a straight line that is fitted to the measured shifts of 16 sites. In our tests that line put InSb itself at +0.47 mm/s, and not at zero. How well it ranks similar crystals hasn't been tested.", "Spin–orbit coupling is left out, which can move the gradients at and beside Sb. In our tests it moved some heavy elements' by next to nothing, and Bi's in Bi₂Se₃ by over half.", "The gradients are those of the magnetic state, whose order, uneven filling of the orbitals or slight distortion can give a site a gradient or an asymmetry that the structure's symmetry forbids.", "The remaining notes are on the crystal's structure and ground state.", "r²SCAN can give a metal moments that are too large, or that the real one lacks, and can choose the wrong order."], "values": {"sites": {"Sb": {"isomer_shift_mm_per_s": 1.95, "quadrupole_coupling_mm_per_s": 6.59, "Vzz_1e21_V_per_m2": -15.0, "asymmetry": 0.11, "Vzz_axis": "along c", "contact_hyperfine_field_T": null}}}, "structure": {"cell": {"a": 4.003, "b": 12.143, "c": 7.935}, "sites": [["Ti", "4k", 0, 0, 0.2339], ["Ti", "8n", 0, 0.3303, 0.2449], ["Pd", "2b", 0.5, 0, 0], ["Pd", "4i", 0, 0.1676, 0], ["Pd", "4j", 0, 0.1685, 0.5], ["Sb", "2c", 0.5, 0, 0.5]], "relaxed_in": "r²SCAN", "starting_structure": "a calculated one from the Alexandria database"}, "ground_state": {"method": "r²SCAN", "program": "dft", "energy_above_hull_meV_per_atom": 54, "magnetic_order": "antiferromagnetic"}, "notes_on_the_results": {"notes": ["At Sb the calculation gives a contact hyperfine field of zero.", "By Löwdin's projections, Sb's valence shell holds 1.55 s and 3.81 p electrons, of which the p orbital along the axis of Vzz holds 1.33 electrons, and the two across it 1.24 each on average. These counts move charge from anions to cations, so they compare only between sites with like neighbours, and to about 0.03 electron. In our tests an imbalance of under 0.2 electron followed the gradient poorly. In a few test crystals an s electron was worth about −19 mm/s of shift, and a p electron +1."]}, "run_times": {"this_property": ["r²SCAN single point with electric field gradients, 2 runs (12 atoms, spin-polarised): 85 s (432 k-points) and 2.6 min (960 k-points) on 16 vCPUs (Intel Xeon).", "r²SCAN single point (12 atoms, 432 k-points, spin-polarised): 1.9 min on 16 vCPUs (Intel Xeon).", "Together these used 94 vCPU-minutes."]}}